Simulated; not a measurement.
{"material": "amorphous SiZrO₄ on GaN", "family": "amorphous insulators on GaN and silicon carbide", "design": {"channel": "GaN", "host": "Zr", "guest": "Si", "share": 0.5, "nitrogen": 0}, "what": "one periodic stack of amorphous SiZrO₄ and GaN(0001), with two interfaces", "formula": "Ga120Zr19H18N120O85Si19", "method": "Quenched from the melt with the learned potential PET-MAD, and partly relaxed in r²SCAN with the channel's inner planes held. The barriers use this stack's line-up, HSE06 edges for the channel, and dielectric-dependent PBE0 edges for the vibrating glass. The channel is two mirrored halves, whose backs are capped with hydrogen and face each other across a gap.", "check_against_measurements": {"summary": "Barriers for holes were compared with 18 photoemission values from three groups, mostly of simple oxides on GaN. A change of insulator within one group's values was 0.63 eV off, against 1.03 eV for predicting no change, but among the metal oxides alone it was hardly better than predicting no change. Barriers for electrons failed the same check (1.6 eV off, no better than no change), and oxynitrides, the interface's own dipole and the other properties are unchecked.", "properties": {"barrier for holes": {"bar": "missed, with an error in a change of 0.63 eV, where 0.5 was allowed and predicting no change gives 1.03", "least_change_taken_as_resolved": "0.65 eV"}}, "failed": {"barrier for electrons": "an error in a change of 1.63 eV, against a bar of 0.50 and 1.60 for predicting no change"}}, "known_limit": "Against 12 measured cases on GaN and SiC, ten of this method's conduction edges were within about 0.8 eV, as often high as low. MgO's was about 3 eV too low, and that of an oxide of Al and Ti 1.5 eV too high. So a change in the barrier for electrons between insulators was no better than predicting none.", "caveats": ["By our own rule, a cell is partly crystallised if its cations' strongest Bragg peak is over half a perfect crystal's. Glassy ones have 0.15 to 0.4 of it, and some lie between.", "The hybrid's gaps of these glasses can miss those of real films by about 2 eV either way. Silica's is 9.9 eV against a measured 8.9 (Afanas'ev and Stesmans, 2000), and MgO's barriers on GaN are 2.3 eV for holes and 0.1 for electrons, against a measured 1.2 and 2.8 (Supardan and colleagues, 2019)."], "against_photoemission": "This very pair wasn't compared. In the check's SiO₂ on GaN, the barrier for holes is within 0.1 eV of the median of 2 series of measurements (whose values span 1.2 eV). In the check's ZrO₂ on GaN, the insulator's conduction edge over the channel's valence edge is 0.32 eV below one group's measured value, and the barrier for holes is 0.75 eV above one group's measured value. This design may miss by another amount.", "quench_ps": 13.8, "partly_crystallised": false, "strongest_bragg_peak_of_the_cations": 0.197, "barriers_ev": {"electrons": 2.501, "holes": 1.654}, "r2scan_gap_at_one_k_point_ev": 2.189, "largest_force_left_ev_angstrom": 0.106, "structure_from_learned_potential": {"lattice_angstrom": [[9.567, 5.524, 0.0], [-9.567, 5.524, 0.0], [0.0, 0.0, 46.241]], "sites_fractional": [["Ga", 0.9961, 0.5002, 0.6086], ["Ga", 0.1627, 0.8296, 0.6072], ["Ga", 0.9993, 0.9984, 0.606], ["Ga", 0.1604, 0.3331, 0.6055], ["Ga", 0.3269, 0.6661, 0.6077], ["Ga", 0.3281, 0.1664, 0.6026], ["Ga", 0.4973, 0.5008, 0.604], ["Ga", 0.6621, 0.8307, 0.6074], ["Ga", 0.4931, 0.9969, 0.6091], ["Ga", 0.6607, 0.3305, 0.6067], ["Ga", 0.8312, 0.6651, 0.6094], ["Ga", 0.8271, 0.1592, 0.6093], ["N", 0.1623, 0.6635, 0.5925], ["N", 0.3283, 0.9989, 0.593], ["N", 0.1624, 0.1683, 0.5913], ["N", 0.3286, 0.4993, 0.5929], ["N", 0.4958, 0.832, 0.5936], ["N", 0.4962, 0.3332, 0.5913], ["N", 0.6664, 0.6664, 0.5933], ["N", 0.8305, 0.9957, 0.5934], ["N", 0.662, 0.1629, 0.5945], ["N", 0.8284, 0.4971, 0.594], ["N", 0.9969, 0.8308, 0.5933], ["N", 0.9914, 0.3298, 0.5943], ["Ga", 0.166, 0.6659, 0.5508], ["Ga", 0.3329, 0.9988, 0.5506], ["Ga", 0.1656, 0.1669, 0.5497], ["Ga", 0.3324, 0.5002, 0.5505], ["Ga", 0.4994, 0.8332, 0.5513], ["Ga", 0.5004, 0.3337, 0.5496], ["Ga", 0.6681, 0.6676, 0.5509], ["Ga", 0.8329, 0.9996, 0.5511], ["Ga", 0.6661, 0.1657, 0.5517], ["Ga", 0.8332, 0.5001, 0.5515], ["Ga", 0.9996, 0.8326, 0.5511], ["Ga", 0.9978, 0.3329, 0.5514], ["N", 0.0, 0.5, 0.5368], ["N", 0.1667, 0.8333, 0.5368], ["N", 0.0, 0.0, 0.5368], ["N", 0.1667, 0.3333, 0.5368], ["N", 0.3333, 0.6667, 0.5368], ["N", 0.3333, 0.1667, 0.5368], ["N", 0.5, 0.5, 0.5368], ["N", 0.6667, 0.8333, 0.5368], ["N", 0.5, 0.0, 0.5368], ["N", 0.6667, 0.3333, 0.5368], ["N", 0.8333, 0.6667, 0.5368], ["N", 0.8333, 0.1667, 0.5368], ["Ga", 0.0, 0.5, 0.4944], ["Ga", 0.1667, 0.8333, 0.4944], ["Ga", 0.0, 0.0, 0.4944], ["Ga", 0.1667, 0.3333, 0.4944], ["Ga", 0.3333, 0.6667, 0.4944], ["Ga", 0.3333, 0.1667, 0.4944], ["Ga", 0.5, 0.5, 0.4944], ["Ga", 0.6667, 0.8333, 0.4944], ["Ga", 0.5, 0.0, 0.4944], ["Ga", 0.6667, 0.3333, 0.4944], ["Ga", 0.8333, 0.6667, 0.4944], ["Ga", 0.8333, 0.1667, 0.4944], ["N", 0.1667, 0.6667, 0.4806], ["N", 0.3333, 1.0, 0.4806], ["N", 0.1667, 0.1667, 0.4806], ["N", 0.3333, 0.5, 0.4806], ["N", 0.5, 0.8333, 0.4806], ["N", 0.5, 0.3333, 0.4806], ["N", 0.6667, 0.6667, 0.4806], ["N", 0.8333, 1.0, 0.4806], ["N", 0.6667, 0.1667, 0.4806], ["N", 0.8333, 0.5, 0.4806], ["N", 0.0, 0.8333, 0.4806], ["N", 1.0, 0.3333, 0.4806], ["Ga", 0.1667, 0.6667, 0.4383], ["Ga", 0.3333, 1.0, 0.4383], ["Ga", 0.1667, 0.1667, 0.4383], ["Ga", 0.3333, 0.5, 0.4383], ["Ga", 0.5, 0.8333, 0.4383], ["Ga", 0.5, 0.3333, 0.4383], ["Ga", 0.6667, 0.6667, 0.4383], ["Ga", 0.8333, 1.0, 0.4383], ["Ga", 0.6667, 0.1667, 0.4383], ["Ga", 0.8333, 0.5, 0.4383], ["Ga", 0.0, 0.8333, 0.4383], ["Ga", 1.0, 0.3333, 0.4383], ["N", 0.0, 0.5, 0.4244], ["N", 0.1667, 0.8333, 0.4244], ["N", 0.0, 0.0, 0.4244], ["N", 0.1667, 0.3333, 0.4244], ["N", 0.3333, 0.6667, 0.4244], ["N", 0.3333, 0.1667, 0.4244], ["N", 0.5, 0.5, 0.4244], ["N", 0.6667, 0.8333, 0.4244], ["N", 0.5, 0.0, 0.4244], ["N", 0.6667, 0.3333, 0.4244], ["N", 0.8333, 0.6667, 0.4244], ["N", 0.8333, 0.1667, 0.4244], ["Ga", 0.0, 0.5, 0.3821], ["Ga", 0.1667, 0.8333, 0.3821], ["Ga", 0.0, 0.0, 0.3821], ["Ga", 0.1667, 0.3333, 0.3821], ["Ga", 0.3333, 0.6667, 0.3821], ["Ga", 0.3333, 0.1667, 0.3821], ["Ga", 0.5, 0.5, 0.3821], ["Ga", 0.6667, 0.8333, 0.3821], ["Ga", 0.5, 0.0, 0.3821], ["Ga", 0.6667, 0.3333, 0.3821], ["Ga", 0.8333, 0.6667, 0.3821], ["Ga", 0.8333, 0.1667, 0.3821], ["N", 0.1667, 0.6667, 0.3683], ["N", 0.3333, 1.0, 0.3683], ["N", 0.1667, 0.1667, 0.3683], ["N", 0.3333, 0.5, 0.3683], ["N", 0.5, 0.8333, 0.3683], ["N", 0.5, 0.3333, 0.3683], ["N", 0.6667, 0.6667, 0.3683], ["N", 0.8333, 1.0, 0.3683], ["N", 0.6667, 0.1667, 0.3683], ["N", 0.8333, 0.5, 0.3683], ["N", 0.0, 0.8333, 0.3683], ["N", 1.0, 0.3333, 0.3683], ["H", 0.3333, 1.0, 0.3462], ["H", 0.1667, 0.1667, 0.3462], ["H", 0.3333, 0.5, 0.3462], ["H", 0.5, 0.8333, 0.3462], ["H", 0.6667, 0.6667, 0.3462], ["H", 0.6667, 0.1667, 0.3462], ["H", 0.8333, 0.5, 0.3462], ["H", 0.0, 0.8333, 0.3462], ["H", 1.0, 0.3333, 0.3462], ["Ga", 0.0069, 0.5031, 0.0012], ["Ga", 0.1656, 0.84, 0.9989], ["Ga", 0.0027, 0.0082, 0.9986], ["Ga", 0.1691, 0.3361, 0.0013], ["Ga", 0.3443, 0.6692, 0.9995], ["Ga", 0.3367, 0.1708, 0.0019], ["Ga", 0.506, 0.4994, 0.9998], ["Ga", 0.6701, 0.8338, 0.0028], ["Ga", 0.4922, 0.9948, 0.9986], ["Ga", 0.6754, 0.336, 0.0004], ["Ga", 0.8366, 0.6669, 0.0004], ["Ga", 0.8326, 0.1673, 0.0009], ["N", 0.1756, 0.6736, 0.0118], ["N", 0.3322, 0.0019, 0.0143], ["N", 0.1681, 0.1699, 0.0145], ["N", 0.3378, 0.5002, 0.0137], ["N", 0.5016, 0.8357, 0.0144], ["N", 0.5091, 0.3369, 0.0141], ["N", 0.6703, 0.6644, 0.0148], ["N", 0.836, 0.0022, 0.0143], ["N", 0.662, 0.1617, 0.0127], ["N", 0.8406, 0.5022, 0.0152], ["N", 0.0003, 0.8395, 0.0128], ["N", 0.0017, 0.3356, 0.0148], ["Ga", 0.1684, 0.6682, 0.0554], ["Ga", 0.3334, 0.0001, 0.0561], ["Ga", 0.1663, 0.1666, 0.0564], ["Ga", 0.3342, 0.5, 0.0561], ["Ga", 0.4998, 0.834, 0.0563], ["Ga", 0.5018, 0.3344, 0.0562], ["Ga", 0.6672, 0.6656, 0.0565], ["Ga", 0.8345, 0.0005, 0.0563], ["Ga", 0.6654, 0.1655, 0.0556], ["Ga", 0.8341, 0.5002, 0.0566], ["Ga", 0.0001, 0.8346, 0.0555], ["Ga", 0.0001, 0.3337, 0.0566], ["N", 0.0, 0.5, 0.07], ["N", 0.1667, 0.8333, 0.07], ["N", 0.0, 0.0, 0.07], ["N", 0.1667, 0.3333, 0.07], ["N", 0.3333, 0.6667, 0.07], ["N", 0.3333, 0.1667, 0.07], ["N", 0.5, 0.5, 0.07], ["N", 0.6667, 0.8333, 0.07], ["N", 0.5, 0.0, 0.07], ["N", 0.6667, 0.3333, 0.07], ["N", 0.8333, 0.6667, 0.07], ["N", 0.8333, 0.1667, 0.07], ["Ga", 0.0, 0.5, 0.1123], ["Ga", 0.1667, 0.8333, 0.1123], ["Ga", 0.0, 0.0, 0.1123], ["Ga", 0.1667, 0.3333, 0.1123], ["Ga", 0.3333, 0.6667, 0.1123], ["Ga", 0.3333, 0.1667, 0.1123], ["Ga", 0.5, 0.5, 0.1123], ["Ga", 0.6667, 0.8333, 0.1123], ["Ga", 0.5, 0.0, 0.1123], ["Ga", 0.6667, 0.3333, 0.1123], ["Ga", 0.8333, 0.6667, 0.1123], ["Ga", 0.8333, 0.1667, 0.1123], ["N", 0.1667, 0.6667, 0.1262], ["N", 0.3333, 1.0, 0.1262], ["N", 0.1667, 0.1667, 0.1262], ["N", 0.3333, 0.5, 0.1262], ["N", 0.5, 0.8333, 0.1262], ["N", 0.5, 0.3333, 0.1262], ["N", 0.6667, 0.6667, 0.1262], ["N", 0.8333, 1.0, 0.1262], ["N", 0.6667, 0.1667, 0.1262], ["N", 0.8333, 0.5, 0.1262], ["N", 0.0, 0.8333, 0.1262], ["N", 1.0, 0.3333, 0.1262], ["Ga", 0.1667, 0.6667, 0.1685], ["Ga", 0.3333, 1.0, 0.1685], ["Ga", 0.1667, 0.1667, 0.1685], ["Ga", 0.3333, 0.5, 0.1685], ["Ga", 0.5, 0.8333, 0.1685], ["Ga", 0.5, 0.3333, 0.1685], ["Ga", 0.6667, 0.6667, 0.1685], ["Ga", 0.8333, 1.0, 0.1685], ["Ga", 0.6667, 0.1667, 0.1685], ["Ga", 0.8333, 0.5, 0.1685], ["Ga", 0.0, 0.8333, 0.1685], ["Ga", 1.0, 0.3333, 0.1685], ["N", 0.0, 0.5, 0.1823], ["N", 0.1667, 0.8333, 0.1823], ["N", 0.0, 0.0, 0.1823], ["N", 0.1667, 0.3333, 0.1823], ["N", 0.3333, 0.6667, 0.1823], ["N", 0.3333, 0.1667, 0.1823], ["N", 0.5, 0.5, 0.1823], ["N", 0.6667, 0.8333, 0.1823], ["N", 0.5, 0.0, 0.1823], ["N", 0.6667, 0.3333, 0.1823], ["N", 0.8333, 0.6667, 0.1823], ["N", 0.8333, 0.1667, 0.1823], ["Ga", 0.0, 0.5, 0.2247], ["Ga", 0.1667, 0.8333, 0.2247], ["Ga", 0.0, 0.0, 0.2247], ["Ga", 0.1667, 0.3333, 0.2247], ["Ga", 0.3333, 0.6667, 0.2247], ["Ga", 0.3333, 0.1667, 0.2247], ["Ga", 0.5, 0.5, 0.2247], ["Ga", 0.6667, 0.8333, 0.2247], ["Ga", 0.5, 0.0, 0.2247], ["Ga", 0.6667, 0.3333, 0.2247], ["Ga", 0.8333, 0.6667, 0.2247], ["Ga", 0.8333, 0.1667, 0.2247], ["N", 0.1667, 0.6667, 0.2385], ["N", 0.3333, 1.0, 0.2385], ["N", 0.1667, 0.1667, 0.2385], ["N", 0.3333, 0.5, 0.2385], ["N", 0.5, 0.8333, 0.2385], ["N", 0.5, 0.3333, 0.2385], ["N", 0.6667, 0.6667, 0.2385], ["N", 0.8333, 1.0, 0.2385], ["N", 0.6667, 0.1667, 0.2385], ["N", 0.8333, 0.5, 0.2385], ["N", 0.0, 0.8333, 0.2385], ["N", 1.0, 0.3333, 0.2385], ["H", 0.3333, 1.0, 0.2606], ["H", 0.1667, 0.1667, 0.2606], ["H", 0.3333, 0.5, 0.2606], ["H", 0.5, 0.8333, 0.2606], ["H", 0.6667, 0.6667, 0.2606], ["H", 0.6667, 0.1667, 0.2606], ["H", 0.8333, 0.5, 0.2606], ["H", 0.0, 0.8333, 0.2606], ["H", 1.0, 0.3333, 0.2606], ["O", 0.7801, 0.2666, 0.8788], ["O", 0.134, 0.1535, 0.7491], ["Si", 0.464, 0.193, 0.8334], ["Si", 0.5834, 0.655, 0.7383], ["O", 0.9982, 0.2364, 0.915], ["O", 0.1729, 0.1735, 0.6923], ["O", 0.9998, 0.8336, 0.8241], ["O", 0.374, 0.6445, 0.9591], ["O", 0.8525, 0.6672, 0.6484], ["Si", 0.3846, 0.023, 0.8826], ["O", 0.3494, 0.0975, 0.8091], ["O", 0.0149, 0.518, 0.9598], ["O", 0.5384, 0.3576, 0.8271], ["O", 0.3108, 0.8813, 0.8629], ["O", 0.3831, 0.1502, 0.8649], ["Zr", 0.6922, 0.2703, 0.9146], ["O", 0.1427, 0.3401, 0.9606], ["O", 0.0409, 0.0682, 0.8032], ["Zr", 0.8824, 0.924, 0.838], ["O", 0.3331, 0.4721, 0.9108], ["Si", 0.5311, 0.6693, 0.9479], ["O", 0.4333, 0.0557, 0.7057], ["Si", 0.479, 0.7116, 0.8328], ["O", 0.5374, 0.3055, 0.9138], ["O", 0.4397, 0.9558, 0.9599], ["O", 0.6054, 0.315, 0.6451], ["Zr", 0.9935, 0.6722, 0.6748], ["O", 0.1678, 0.6476, 0.6919], ["O", 0.8451, 0.4766, 0.9155], ["O", 0.3197, 0.643, 0.6473], ["O", 0.5442, 0.6133, 0.8227], ["O", 0.0744, 0.8945, 0.7539], ["O", 0.8573, 0.1781, 0.9618], ["Zr", 0.0501, 0.9813, 0.7154], ["O", 0.6413, 0.8068, 0.6475], ["Zr", 0.4217, 0.9183, 0.8097], ["O", 0.4627, 0.3215, 0.6907], ["Zr", 0.076, 0.6959, 0.7507], ["Zr", 0.134, 0.693, 0.876], ["O", 0.35, 0.2108, 0.964], ["Si", 0.8649, 0.5124, 0.949], ["O", 0.5778, 0.7063, 0.9145], ["Zr", 0.7283, 0.9722, 0.6777], ["O", 0.0083, 0.5108, 0.6483], ["O", 0.3958, 0.2317, 0.7392], ["O", 0.7451, 0.8005, 0.8675], ["Si", 0.7819, 0.2596, 0.7148], ["O", 0.1309, 0.8861, 0.6937], ["Si", 0.0142, 0.1267, 0.773], ["O", 0.805, 0.1108, 0.6478], ["O", 0.523, 0.4937, 0.8707], ["O", 0.2992, 0.9926, 0.9138], ["Si", 0.3746, 0.4924, 0.8756], ["O", 0.8935, 0.1102, 0.8508], ["O", 0.1649, 0.8062, 0.6464], ["Si", 0.999, 0.1931, 0.9483], ["Si", 0.4884, 0.2193, 0.714], ["Si", 0.4848, 0.3408, 0.6562], ["O", 0.9057, 0.3432, 0.692], ["Si", 0.5996, 0.5181, 0.8386], ["O", 0.0362, 0.0045, 0.8734], ["Zr", 0.297, 0.3424, 0.725], ["O", 0.2942, 0.8168, 0.736], ["O", 0.0228, 0.2732, 0.7791], ["O", 0.046, 0.775, 0.8983], ["O", 0.5923, 0.8096, 0.7508], ["O", 0.1187, 0.5171, 0.893], ["Si", 0.9259, 0.658, 0.8198], ["Zr", 0.3798, 0.3144, 0.9296], ["Zr", 0.3172, 0.8663, 0.6777], ["O", 0.7333, 0.3603, 0.9618], ["O", 0.3893, 0.6354, 0.8626], ["Zr", 0.0742, 0.202, 0.8782], ["O", 0.7272, 0.7042, 0.7576], ["O", 0.6069, 0.6647, 0.7043], ["O", 0.7127, 0.9773, 0.8985], ["O", 0.4971, 0.488, 0.6456], ["O", 0.4533, 0.9717, 0.6475], ["Zr", 0.4755, 0.6482, 0.6717], ["O", 0.0907, 0.5313, 0.7618], ["O", 0.8746, 0.9485, 0.6976], ["O", 0.0495, 0.031, 0.6446], ["O", 0.3246, 0.2126, 0.6442], ["O", 0.4929, 0.8307, 0.6932], ["O", 0.1139, 0.3657, 0.7256], ["O", 0.2563, 0.7411, 0.9244], ["O", 0.8718, 0.9991, 0.7575], ["Zr", 0.1133, 0.4569, 0.6796], ["O", 0.0195, 0.0617, 0.959], ["Zr", 0.0588, 0.9442, 0.9155], ["O", 0.0146, 0.6183, 0.8419], ["Si", 0.7419, 0.8515, 0.7694], ["O", 0.2222, 0.8308, 0.7938], ["O", 0.8576, 0.8653, 0.9195], ["Zr", 0.187, 0.5298, 0.9311], ["O", 0.8592, 0.6436, 0.962], ["O", 0.5394, 0.0677, 0.894], ["O", 0.7008, 0.0872, 0.7111], ["O", 0.6564, 0.2962, 0.7167], ["O", 0.3139, 0.474, 0.691], ["Si", 0.7226, 0.837, 0.9006], ["Si", 0.0214, 0.3726, 0.7528], ["O", 0.4428, 0.5141, 0.7466], ["Zr", 0.6927, 0.0743, 0.8634], ["O", 0.167, 0.8747, 0.9592], ["Si", 0.1642, 0.1777, 0.6573], ["O", 0.145, 0.3095, 0.6469], ["O", 0.246, 0.3547, 0.8608], ["O", 0.7511, 0.867, 0.8036], ["O", 0.9381, 0.6391, 0.7862], ["O", 0.6499, 0.801, 0.9648], ["O", 0.5607, 0.118, 0.834], ["O", 0.5105, 0.5148, 0.9585], ["O", 0.5293, 0.9995, 0.7748], ["O", 0.1937, 0.1698, 0.9115], ["Si", 0.3, 0.8897, 0.9403], ["O", 0.3809, 0.7183, 0.8082], ["Zr", 0.155, 0.9632, 0.7929], ["Zr", 0.493, 0.9312, 0.7346], ["O", 0.8553, 0.2996, 0.7464], ["O", 0.9451, 0.6435, 0.7175], ["O", 0.7675, 0.5941, 0.834], ["O", 0.5667, 0.8814, 0.8403]]}, "structure_after_r2scan": {"lattice_angstrom": [[9.567, 5.524, 0.0], [-9.567, 5.524, 0.0], [0.0, 0.0, 46.241]], "sites_fractional": [["Ga", 0.9983, 0.4998, 0.6084], ["Ga", 0.1648, 0.8297, 0.6073], ["Ga", 0.0019, 0.9988, 0.6063], ["Ga", 0.1623, 0.3331, 0.6056], ["Ga", 0.3292, 0.665, 0.6071], ["Ga", 0.3305, 0.1674, 0.6027], ["Ga", 0.4995, 0.501, 0.6041], ["Ga", 0.6642, 0.8311, 0.6073], ["Ga", 0.4943, 0.9963, 0.6093], ["Ga", 0.6633, 0.3303, 0.6065], ["Ga", 0.8334, 0.6649, 0.609], ["Ga", 0.8285, 0.1592, 0.609], ["N", 0.1642, 0.6637, 0.5925], ["N", 0.3301, 0.9995, 0.5932], ["N", 0.1647, 0.1686, 0.5913], ["N", 0.3306, 0.4979, 0.5926], ["N", 0.4978, 0.8322, 0.5935], ["N", 0.4984, 0.3335, 0.5913], ["N", 0.6681, 0.6665, 0.5932], ["N", 0.8329, 0.9959, 0.5935], ["N", 0.6631, 0.1622, 0.5944], ["N", 0.8307, 0.497, 0.5938], ["N", 0.9992, 0.8313, 0.5933], ["N", 0.9936, 0.3295, 0.5941], ["Ga", 0.1662, 0.666, 0.5509], ["Ga", 0.3331, 0.9988, 0.5508], ["Ga", 0.1658, 0.167, 0.5497], ["Ga", 0.3326, 0.5, 0.5504], ["Ga", 0.4997, 0.8334, 0.5513], ["Ga", 0.5006, 0.3338, 0.5496], ["Ga", 0.6683, 0.6677, 0.5509], ["Ga", 0.8332, 0.9996, 0.5512], ["Ga", 0.6661, 0.1655, 0.5517], ["Ga", 0.8335, 0.5001, 0.5514], ["Ga", 0.9999, 0.8327, 0.5512], ["Ga", 0.9982, 0.3329, 0.5514], ["N", 0.0, 0.5, 0.5368], ["N", 0.1667, 0.8333, 0.5368], ["N", 0.0, 0.0, 0.5368], ["N", 0.1667, 0.3333, 0.5368], ["N", 0.3333, 0.6667, 0.5368], ["N", 0.3333, 0.1667, 0.5368], ["N", 0.5, 0.5, 0.5368], ["N", 0.6667, 0.8333, 0.5368], ["N", 0.5, 0.0, 0.5368], ["N", 0.6667, 0.3333, 0.5368], ["N", 0.8333, 0.6667, 0.5368], ["N", 0.8333, 0.1667, 0.5368], ["Ga", 0.0, 0.5, 0.4944], ["Ga", 0.1667, 0.8333, 0.4944], ["Ga", 0.0, 0.0, 0.4944], ["Ga", 0.1667, 0.3333, 0.4944], ["Ga", 0.3333, 0.6667, 0.4944], ["Ga", 0.3333, 0.1667, 0.4944], ["Ga", 0.5, 0.5, 0.4944], ["Ga", 0.6667, 0.8333, 0.4944], ["Ga", 0.5, 0.0, 0.4944], ["Ga", 0.6667, 0.3333, 0.4944], ["Ga", 0.8333, 0.6667, 0.4944], ["Ga", 0.8333, 0.1667, 0.4944], ["N", 0.1667, 0.6667, 0.4806], ["N", 0.3333, 1.0, 0.4806], ["N", 0.1667, 0.1667, 0.4806], ["N", 0.3333, 0.5, 0.4806], ["N", 0.5, 0.8333, 0.4806], ["N", 0.5, 0.3333, 0.4806], ["N", 0.6667, 0.6667, 0.4806], ["N", 0.8333, 1.0, 0.4806], ["N", 0.6667, 0.1667, 0.4806], ["N", 0.8333, 0.5, 0.4806], ["N", 0.0, 0.8333, 0.4806], ["N", 1.0, 0.3333, 0.4806], ["Ga", 0.1667, 0.6667, 0.4383], ["Ga", 0.3333, 1.0, 0.4383], ["Ga", 0.1667, 0.1667, 0.4383], ["Ga", 0.3333, 0.5, 0.4383], ["Ga", 0.5, 0.8333, 0.4383], ["Ga", 0.5, 0.3333, 0.4383], ["Ga", 0.6667, 0.6667, 0.4383], ["Ga", 0.8333, 1.0, 0.4383], ["Ga", 0.6667, 0.1667, 0.4383], ["Ga", 0.8333, 0.5, 0.4383], ["Ga", 0.0, 0.8333, 0.4383], ["Ga", 1.0, 0.3333, 0.4383], ["N", 0.0, 0.5, 0.4244], ["N", 0.1667, 0.8333, 0.4244], ["N", 0.0, 0.0, 0.4244], ["N", 0.1667, 0.3333, 0.4244], ["N", 0.3333, 0.6667, 0.4244], ["N", 0.3333, 0.1667, 0.4244], ["N", 0.5, 0.5, 0.4244], ["N", 0.6667, 0.8333, 0.4244], ["N", 0.5, 0.0, 0.4244], ["N", 0.6667, 0.3333, 0.4244], ["N", 0.8333, 0.6667, 0.4244], ["N", 0.8333, 0.1667, 0.4244], ["Ga", 0.0, 0.5, 0.3821], ["Ga", 0.1667, 0.8333, 0.3821], ["Ga", 0.0, 0.0, 0.3821], ["Ga", 0.1667, 0.3333, 0.3821], ["Ga", 0.3333, 0.6667, 0.3821], ["Ga", 0.3333, 0.1667, 0.3821], ["Ga", 0.5, 0.5, 0.3821], ["Ga", 0.6667, 0.8333, 0.3821], ["Ga", 0.5, 0.0, 0.3821], ["Ga", 0.6667, 0.3333, 0.3821], ["Ga", 0.8333, 0.6667, 0.3821], ["Ga", 0.8333, 0.1667, 0.3821], ["N", 0.1667, 0.6667, 0.3683], ["N", 0.3333, 1.0, 0.3683], ["N", 0.1667, 0.1667, 0.3683], ["N", 0.3333, 0.5, 0.3683], ["N", 0.5, 0.8333, 0.3683], ["N", 0.5, 0.3333, 0.3683], ["N", 0.6667, 0.6667, 0.3683], ["N", 0.8333, 1.0, 0.3683], ["N", 0.6667, 0.1667, 0.3683], ["N", 0.8333, 0.5, 0.3683], ["N", 0.0, 0.8333, 0.3683], ["N", 1.0, 0.3333, 0.3683], ["H", 0.3333, 1.0, 0.3462], ["H", 0.1667, 0.1667, 0.3462], ["H", 0.3333, 0.5, 0.3462], ["H", 0.5, 0.8333, 0.3462], ["H", 0.6667, 0.6667, 0.3462], ["H", 0.6667, 0.1667, 0.3462], ["H", 0.8333, 0.5, 0.3462], ["H", 0.0, 0.8333, 0.3462], ["H", 1.0, 0.3333, 0.3462], ["Ga", 0.0057, 0.503, 0.001], ["Ga", 0.1656, 0.8401, 0.9988], ["Ga", 0.0024, 0.0081, 0.9982], ["Ga", 0.168, 0.3361, 0.0008], ["Ga", 0.3432, 0.6691, 0.9995], ["Ga", 0.3358, 0.171, 0.0011], ["Ga", 0.5051, 0.4998, 0.9995], ["Ga", 0.6696, 0.834, 0.0023], ["Ga", 0.491, 0.9945, 0.998], ["Ga", 0.674, 0.3354, 0.0], ["Ga", 0.8358, 0.6667, 0.0001], ["Ga", 0.832, 0.1673, 0.0007], ["N", 0.1747, 0.6733, 0.0118], ["N", 0.332, 0.0025, 0.0141], ["N", 0.1677, 0.1703, 0.0142], ["N", 0.337, 0.5002, 0.0136], ["N", 0.5011, 0.836, 0.0141], ["N", 0.5081, 0.3372, 0.0137], ["N", 0.6696, 0.6646, 0.0145], ["N", 0.8357, 0.0021, 0.0141], ["N", 0.6613, 0.1616, 0.0124], ["N", 0.8395, 0.5016, 0.0149], ["N", 0.9998, 0.8393, 0.0126], ["N", 0.0013, 0.3359, 0.0146], ["Ga", 0.1683, 0.6682, 0.0554], ["Ga", 0.3335, 0.0003, 0.0559], ["Ga", 0.1663, 0.1667, 0.0561], ["Ga", 0.334, 0.4999, 0.056], ["Ga", 0.4998, 0.8341, 0.0562], ["Ga", 0.5016, 0.3344, 0.056], ["Ga", 0.6671, 0.6656, 0.0563], ["Ga", 0.8344, 0.0004, 0.0561], ["Ga", 0.6652, 0.1654, 0.0555], ["Ga", 0.834, 0.5002, 0.0565], ["Ga", 0.9999, 0.8346, 0.0554], ["Ga", 0.0002, 0.3338, 0.0564], ["N", 0.0, 0.5, 0.07], ["N", 0.1667, 0.8333, 0.07], ["N", 0.0, 0.0, 0.07], ["N", 0.1667, 0.3333, 0.07], ["N", 0.3333, 0.6667, 0.07], ["N", 0.3333, 0.1667, 0.07], ["N", 0.5, 0.5, 0.07], ["N", 0.6667, 0.8333, 0.07], ["N", 0.5, 0.0, 0.07], ["N", 0.6667, 0.3333, 0.07], ["N", 0.8333, 0.6667, 0.07], ["N", 0.8333, 0.1667, 0.07], ["Ga", 0.0, 0.5, 0.1123], ["Ga", 0.1667, 0.8333, 0.1123], ["Ga", 0.0, 0.0, 0.1123], ["Ga", 0.1667, 0.3333, 0.1123], ["Ga", 0.3333, 0.6667, 0.1123], ["Ga", 0.3333, 0.1667, 0.1123], ["Ga", 0.5, 0.5, 0.1123], ["Ga", 0.6667, 0.8333, 0.1123], ["Ga", 0.5, 0.0, 0.1123], ["Ga", 0.6667, 0.3333, 0.1123], ["Ga", 0.8333, 0.6667, 0.1123], ["Ga", 0.8333, 0.1667, 0.1123], ["N", 0.1667, 0.6667, 0.1262], ["N", 0.3333, 1.0, 0.1262], ["N", 0.1667, 0.1667, 0.1262], ["N", 0.3333, 0.5, 0.1262], ["N", 0.5, 0.8333, 0.1262], ["N", 0.5, 0.3333, 0.1262], ["N", 0.6667, 0.6667, 0.1262], ["N", 0.8333, 1.0, 0.1262], ["N", 0.6667, 0.1667, 0.1262], ["N", 0.8333, 0.5, 0.1262], ["N", 0.0, 0.8333, 0.1262], ["N", 1.0, 0.3333, 0.1262], ["Ga", 0.1667, 0.6667, 0.1685], ["Ga", 0.3333, 1.0, 0.1685], ["Ga", 0.1667, 0.1667, 0.1685], ["Ga", 0.3333, 0.5, 0.1685], ["Ga", 0.5, 0.8333, 0.1685], ["Ga", 0.5, 0.3333, 0.1685], ["Ga", 0.6667, 0.6667, 0.1685], ["Ga", 0.8333, 1.0, 0.1685], ["Ga", 0.6667, 0.1667, 0.1685], ["Ga", 0.8333, 0.5, 0.1685], ["Ga", 0.0, 0.8333, 0.1685], ["Ga", 1.0, 0.3333, 0.1685], ["N", 0.0, 0.5, 0.1823], ["N", 0.1667, 0.8333, 0.1823], ["N", 0.0, 0.0, 0.1823], ["N", 0.1667, 0.3333, 0.1823], ["N", 0.3333, 0.6667, 0.1823], ["N", 0.3333, 0.1667, 0.1823], ["N", 0.5, 0.5, 0.1823], ["N", 0.6667, 0.8333, 0.1823], ["N", 0.5, 0.0, 0.1823], ["N", 0.6667, 0.3333, 0.1823], ["N", 0.8333, 0.6667, 0.1823], ["N", 0.8333, 0.1667, 0.1823], ["Ga", 0.0, 0.5, 0.2247], ["Ga", 0.1667, 0.8333, 0.2247], ["Ga", 0.0, 0.0, 0.2247], ["Ga", 0.1667, 0.3333, 0.2247], ["Ga", 0.3333, 0.6667, 0.2247], ["Ga", 0.3333, 0.1667, 0.2247], ["Ga", 0.5, 0.5, 0.2247], ["Ga", 0.6667, 0.8333, 0.2247], ["Ga", 0.5, 0.0, 0.2247], ["Ga", 0.6667, 0.3333, 0.2247], ["Ga", 0.8333, 0.6667, 0.2247], ["Ga", 0.8333, 0.1667, 0.2247], ["N", 0.1667, 0.6667, 0.2385], ["N", 0.3333, 1.0, 0.2385], ["N", 0.1667, 0.1667, 0.2385], ["N", 0.3333, 0.5, 0.2385], ["N", 0.5, 0.8333, 0.2385], ["N", 0.5, 0.3333, 0.2385], ["N", 0.6667, 0.6667, 0.2385], ["N", 0.8333, 1.0, 0.2385], ["N", 0.6667, 0.1667, 0.2385], ["N", 0.8333, 0.5, 0.2385], ["N", 0.0, 0.8333, 0.2385], ["N", 1.0, 0.3333, 0.2385], ["H", 0.3333, 1.0, 0.2606], ["H", 0.1667, 0.1667, 0.2606], ["H", 0.3333, 0.5, 0.2606], ["H", 0.5, 0.8333, 0.2606], ["H", 0.6667, 0.6667, 0.2606], ["H", 0.6667, 0.1667, 0.2606], ["H", 0.8333, 0.5, 0.2606], ["H", 0.0, 0.8333, 0.2606], ["H", 1.0, 0.3333, 0.2606], ["O", 0.7764, 0.2657, 0.8784], ["O", 0.1427, 0.1545, 0.7501], ["Si", 0.4596, 0.1925, 0.8329], ["Si", 0.595, 0.6624, 0.7376], ["O", 0.9924, 0.2301, 0.9144], ["O", 0.1811, 0.1765, 0.6926], ["O", 0.9926, 0.8299, 0.8221], ["O", 0.371, 0.6455, 0.9588], ["O", 0.8565, 0.6664, 0.6479], ["Si", 0.3795, 0.022, 0.8822], ["O", 0.3464, 0.0967, 0.8085], ["O", 0.0114, 0.5166, 0.9594], ["O", 0.531, 0.3568, 0.8263], ["O", 0.3053, 0.8805, 0.8624], ["O", 0.3777, 0.1484, 0.8643], ["Zr", 0.6871, 0.2711, 0.9139], ["O", 0.1411, 0.3395, 0.9599], ["O", 0.0417, 0.0701, 0.8038], ["Zr", 0.8786, 0.9207, 0.8378], ["O", 0.3286, 0.4721, 0.9102], ["Si", 0.5275, 0.669, 0.9477], ["O", 0.4419, 0.0627, 0.7056], ["Si", 0.4736, 0.7116, 0.8323], ["O", 0.5326, 0.3073, 0.9123], ["O", 0.439, 0.9567, 0.9591], ["O", 0.61, 0.3163, 0.6447], ["Zr", 0.9972, 0.6695, 0.674], ["O", 0.1781, 0.6494, 0.6902], ["O", 0.8423, 0.4768, 0.915], ["O", 0.3241, 0.6347, 0.6461], ["O", 0.5388, 0.6137, 0.8218], ["O", 0.0712, 0.8917, 0.7535], ["O", 0.8562, 0.1774, 0.9617], ["Zr", 0.0546, 0.9848, 0.7154], ["O", 0.6449, 0.8088, 0.6473], ["Zr", 0.4177, 0.9189, 0.8093], ["O", 0.4732, 0.3264, 0.6909], ["Zr", 0.0789, 0.6968, 0.7506], ["Zr", 0.1296, 0.6916, 0.8757], ["O", 0.3483, 0.2067, 0.963], ["Si", 0.8614, 0.5108, 0.9487], ["O", 0.5735, 0.7046, 0.9142], ["Zr", 0.7315, 0.9747, 0.6777], ["O", 0.0117, 0.5091, 0.6479], ["O", 0.4061, 0.2376, 0.7396], ["O", 0.7402, 0.7976, 0.8671], ["Si", 0.7914, 0.262, 0.7155], ["O", 0.1325, 0.8871, 0.6936], ["Si", 0.0223, 0.1329, 0.7734], ["O", 0.8067, 0.1113, 0.6475], ["O", 0.5172, 0.4941, 0.8698], ["O", 0.2954, 0.9922, 0.9136], ["Si", 0.3692, 0.4927, 0.875], ["O", 0.888, 0.1068, 0.8505], ["O", 0.1684, 0.8068, 0.6464], ["Si", 0.997, 0.1919, 0.9479], ["Si", 0.4995, 0.2258, 0.7145], ["Si", 0.4914, 0.3441, 0.6563], ["O", 0.9132, 0.3413, 0.6919], ["Si", 0.5934, 0.5177, 0.8377], ["O", 0.0339, 0.0049, 0.8725], ["Zr", 0.3071, 0.3466, 0.7256], ["O", 0.2968, 0.8222, 0.7333], ["O", 0.0364, 0.2816, 0.7796], ["O", 0.0435, 0.7772, 0.8975], ["O", 0.5998, 0.8154, 0.7499], ["O", 0.1144, 0.5156, 0.8931], ["Si", 0.9207, 0.6547, 0.8189], ["Zr", 0.3758, 0.3142, 0.9291], ["Zr", 0.319, 0.8705, 0.6785], ["O", 0.7292, 0.358, 0.9611], ["O", 0.3842, 0.6363, 0.8621], ["Zr", 0.0695, 0.2023, 0.8772], ["O", 0.7406, 0.7161, 0.7565], ["O", 0.617, 0.6726, 0.7036], ["O", 0.7048, 0.974, 0.8979], ["O", 0.5038, 0.4909, 0.6455], ["O", 0.456, 0.9713, 0.6477], ["Zr", 0.4791, 0.6506, 0.6718], ["O", 0.1053, 0.5388, 0.7612], ["O", 0.8818, 0.9555, 0.6969], ["O", 0.0572, 0.0337, 0.6445], ["O", 0.3305, 0.2171, 0.6444], ["O", 0.4967, 0.8336, 0.6928], ["O", 0.1239, 0.3681, 0.7259], ["O", 0.2548, 0.7418, 0.9234], ["O", 0.8788, 0.0095, 0.7574], ["Zr", 0.1205, 0.4568, 0.6796], ["O", 0.0184, 0.0607, 0.9584], ["Zr", 0.0552, 0.9455, 0.9147], ["O", 0.0098, 0.6185, 0.8417], ["Si", 0.7491, 0.8601, 0.7687], ["O", 0.2212, 0.8325, 0.7919], ["O", 0.854, 0.8658, 0.9188], ["Zr", 0.1839, 0.5304, 0.931], ["O", 0.8531, 0.6408, 0.9616], ["O", 0.5348, 0.0676, 0.8934], ["O", 0.7069, 0.0896, 0.7116], ["O", 0.6673, 0.3012, 0.7173], ["O", 0.322, 0.4741, 0.6909], ["Si", 0.7175, 0.8354, 0.9001], ["Si", 0.0339, 0.3789, 0.7531], ["O", 0.4557, 0.5203, 0.746], ["Zr", 0.6888, 0.0736, 0.8629], ["O", 0.165, 0.8706, 0.9591], ["Si", 0.1702, 0.1801, 0.6577], ["O", 0.148, 0.3099, 0.647], ["O", 0.2404, 0.3568, 0.8598], ["O", 0.7519, 0.871, 0.8029], ["O", 0.9363, 0.6311, 0.7856], ["O", 0.6473, 0.8007, 0.9643], ["O", 0.5576, 0.119, 0.8335], ["O", 0.5058, 0.514, 0.9582], ["O", 0.526, 0.9975, 0.7746], ["O", 0.1926, 0.1711, 0.9102], ["Si", 0.298, 0.8892, 0.9399], ["O", 0.3751, 0.7183, 0.8078], ["Zr", 0.152, 0.9637, 0.7924], ["Zr", 0.4966, 0.9333, 0.7341], ["O", 0.8677, 0.3045, 0.7466], ["O", 0.9525, 0.6373, 0.7168], ["O", 0.7612, 0.5919, 0.8325], ["O", 0.5635, 0.8816, 0.8395]]}, "definitions": "The barrier for holes is the channel's valence edge less the insulator's, and that for electrons is the insulator's conduction edge less the channel's. By our own rule, the glass's valence edge passes over one filled level for every 20 anions, which in oxides usually puts it 0.2 to 0.7 eV under the highest, and with nitrogen can put it further. Its conduction edge passes over up to as many empty levels that are spread over fewer than ten atoms.", "run_times": ["r²SCAN and HSE06 on the channel's crystal (4 atoms): 11 s on 16 vCPUs (Intel Xeon).", "melt, quench and vibrations of the glass with PET-MAD, 6 runs (108 atoms): 3,154 to 3,234 s each on 4 vCPUs (AMD EPYC).", "r²SCAN relaxation of the glass in the DFT code, 6 runs (108 atoms): 109 to 678 s each on 16 vCPUs (AMD EPYC, Intel Xeon).", "levels of the glass in the DFT code, once with HSE06 and twice with dielectric-dependent PBE0, 6 runs (108 atoms): 219 to 726 s each on 16 vCPUs (AMD EPYC, Intel Xeon).", "melt and quench of the insulator on the channel with PET-MAD, 10 runs (291 atoms): 801 to 1,720 s each on 16 vCPUs (AMD EPYC, Intel Xeon).", "r²SCAN relaxation of the stack in the DFT code, 10 runs (381 atoms): 300 to 501 s each on 16 vCPUs (AMD EPYC, Intel Xeon)."]}